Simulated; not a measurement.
{"film": "ZrSi2", "face": "ZrSi₂(021)", "precursor": "ZrI4", "co_reactants": ["SiH3N(CH3)2"], "about": "A calculated cycle of thermal atomic layer deposition (ALD), in growth on one face of the film itself, so it says nothing of nucleation on another material. Its values are calculated, and use a measurement only where they say so. The precursor and the process may never have been tried, and volatility wasn't calculated. * marks an adsorbed species, (g) a gas and (s) a solid. Formulas show which atoms are joined, and no multiple bonds.", "caveat": "In rev-vdW-DF2's tests of this slab with Cl, CO and an adatom, a finer k-mesh than the energies' moved an energy of adsorption by up to 0.02 eV (1.3%), a wider cell (where the site was the same) by 0.03 eV (2.3%), and more held layers by 0.10 eV (7.1%), where the percentages are of those energies' mean size. By rev-vdW-DF2's static energies this ending would take up more Si even at the film's Si-poor limit, so a lone fragment here binds to a face that would probably be partly covered.", "series": ["Thermal ALD on ZrSi₂(021) with SiH3N(CH3)2, in which the metal's precursor changes", "Thermal ALD on ZrSi₂(021) from ZrI4, in which the co-reactant changes", "Thermal ALD from ZrI4 and SiH3N(CH3)2, in which the film or its face changes"], "conditions": "ZrI4 at 10 Pa for 2 s, then SiH3N(CH3)2 at 100 Pa for 10 s, each followed by 5 s in vacuum.", "method": {"slab": "The slab was cut from the crystal at rev-vdW-DF2's lattice (a = 3.698, b = 14.789, c = 3.674 Å), and is 8.9 Å thick, with its lowest 56% of atoms held and Si outermost. In rev-vdW-DF2 it had the lowest surface energy, by only 2.8%, of 36 endings of 9 low-index faces that aren't polar, each in its smallest cell, at chemical potentials midway between those of the film's equilibria with its two neighbouring solids.", "dft": "Plane-wave PAW DFT in our DFT code. Each adsorbed fragment and each step was calculated alone on a slab about 11 to 14 Å wide. Learned potentials proposed poses and paths, and rev-vdW-DF2 gave the structures and the adsorbates' harmonic vibrations. r²SCAN+rVV10, optB88-vdW and RPBE are single points on those. optB88-vdW is close kin to rev-vdW-DF2, so their agreement shows little. RPBE has no dispersion, and can leave a molecule unbound on those structures, which acts as a false barrier to its landing, so its kinetics means little for bulky precursors.", "network": "The steps were listed by rule: the loss of each ligand, the scissions of small fragments, chosen transfers of H and of ligands, and the ways to volatile products. A step outside that list may be faster. A metal complex or silane that any of our cycles doses is taken only in the pose in which it lands, even where a step makes it on the face. Some have a form that is lower by 0.2 to about 2 eV, so such a step can be far too slow. A larger ligand breaks down only by the one or two routes that a rough search with the learned potential PET-MAD found easiest, and takes H in one order. That choice matters: for one Ru precursor, adding other cycles' carbon fragments cut the growth 7 to 600 times, and the precursor's own deposition thousands of times.", "rates": "Harmonic transition-state theory, on the adsorbates' own modes less a saddle's lowest, with those under 50 cm⁻¹ raised to that, and ideal gases with their full entropy. There's no tunnelling, and equivalent paths count once. Diffusion and a molecule's landing in its adsorbed state are assumed to have no barrier. An atom joins or leaves a solid, with no barrier, as a bare adatom. On a flat face a lone one usually lies well above the solid, so the last ligand may leave more easily at a real step or island. A metal atom can also do so with one of the face's O, as at a kink, and in a further run with one halogen. Either can give etching, which may or may not be real. Where DFT's layers of a compound film's own elements, or of Al or Zn, gather into islands, atoms also pass straight between those and the solids, which can speed etching as well as growth, though a step's values are a lone adatom's. Other atoms first have to leave theirs.", "simulation": "Our own mean-field rate equations, with 15 sites a nm² and nothing fitted to measurements, ran from the clean face for up to 100 cycles. Residues can go on building up for thousands, so even a growth that isn't marked as still changing may later fall, or stop. By-products never return, one with a metal, Si or B but no C or H leaves no faster than its vapour pressure in that functional allows (where it isn't also a reactant, and the calculated solids and 100 Pa of O2 can make it up; RPBE's is often many powers of ten above the others', and can give false etching), and the face keeps its structure. In a cycle, residues stay on top and block the face, and a solid that their chemical potentials favour is only noted. The precursor was also run by itself, on the steps that all its cycles on this face share, and once more with its metal's carbides, nitrides, oxides and phosphides free to grow and one atomic layer of the film within reach. Any carbon of its own can also become graphite, with no barrier, in a third such run, and in no other. In those three its own O, and its N except on a nitride, are crowded as its other fragments are. No other solid has a surface of its own, so the model can miss the growth of an oxide that ends a real window. The cycles ended sooner only where they repeated exactly, or were very slow to integrate. Any others are marked as still changing if their deposit varied by over 5% plus 0.005 atoms a nm² in the last 30, unless they swing. A swing's mean can depend on the time steps. The metal and each calculated compound of the film's two elements can grow, with no barrier to nucleation or to mixing, though a bare metal atom reaches a compound only through its pure solid, and one atomic layer of the earlier film can react in each cycle, or in the whole of a reactant's run by itself. Many windows rest on that depth. Si or B that nothing takes up stays adsorbed, so its dose limits itself by assumption. Bare foreign adatoms that are under 1e-20 a site name no solid, unless the face also holds islands of them, or bare carbon chains.", "crowding": "A fragment's binding weakens as in DFT's layers of it, or of one with the same two or more atoms other than H, and steeply beyond the densest, which a small cell can make too sharp for a large ligand. Any other, and NH3, is raised by the layer's spreading pressure times its van der Waals footprint, and if it's volatile by at most its binding. Any attraction in DFT's layers is left out, unless single atoms gather into islands. A gas with a calculated vapour pressure counts as volatile above 1e-4 Pa, a sharp switch that can itself start or stop the growth. Only this cycle's own layers lend their curves, so another cycle on this face may crowd the same fragment differently. A molecule that may lie on top of the layer takes almost no room, so one that evaporates slowly can pile up past a layer. A metal complex's saddle is raised as its reactants are, and any other by the mean of its two sides. There are no hydrogen bonds between unlike species, so NH3 and H2O are hindered too much. In 5678 of our rev-vdW-DF2 calculations of a fragment or a saddle in a layer of another, made after this rule was chosen, the mean rise was 0.52 eV, and 0.80 eV by this rule, whose mean error was 0.50 eV (77% of the rises' mean size). 40% of those layers were of O, CO, Cl or F, and 75% on pure metals. A full layer can jam, since a step's products need their whole size in it, which can give a false lack of growth. Growth can be very sensitive to those sizes: making one residue 7% smaller cut one cycle's a hundredfold, and giving fragments that differ only in H their own sizes, in place of one, moved some onsets by over 200 K, in several functionals alike. The model also assumes that H crowds only H, that bare metal atoms crowd only each other, that a co-reactant's own O, N, halogen, Si, B, Al or Zn species crowd only each other (but for O beside a halide or oxide precursor), and that all the rest crowd each other. In DFT's layers those groups do crowd each other. The assumption stands in for a real layer's defects and for reactions on top of it, so the groups' amounts can add up to more than a real face holds. One further run has a single group. Where a layer was calculated in two cells, and its lone fragment binds more strongly in the wider one than in the narrower, that gain is left out, as is any smaller repulsion."}, "checks_against_measurements": ["This model missed our pass mark against published processes (70% of each outcome right, and temperatures within 50 K, better than guessing their median and 75% in order). So did an earlier version, whose cases guided its changes. It ran at its own doses, on flat faces, and is fitted to no case, but wasn't built blind to any. Growth counted, self-limited or not, at any temperature that the paper tried, unless one foreign solid stayed favoured. The figures are rev-vdW-DF2's. Its new cases are too few for a pass. Of 6 processes that grew the metal, it grew it in 3, but all of those are just old cases with one more dose. In 6 that grew an oxide or a nitride, it grew no metal, but nothing else either. For 7 precursors, its temperatures of decomposition were a mean 219 K from the published ones (42% of the absolute temperature; +162 K with its sign), or 120 K (23%; +40 K) if their carbon can become graphite, against 85 K for guessing their median. Many of the published ones are only upper bounds, and one is disputed. On the old cases, which are no test of the changes, it grew the metal in 19 of the 24 that did (RPBE in 4, and rev-vdW-DF2 in 2 if every adsorbate crowds every other), and wrongly in 3 of the 11 that didn't. It was off by 78 K (16%; +58 K) in 18 lowest reported temperatures of growth, against 47 K for guessing, and by 267 K (50%; +255 K) in 8 of decomposition, or 126 K (24%; +37 K) with graphite, against 86 K. Temperatures outside 50 to 650 °C count as those ends, and without graphite 9 of the 15 precursors didn't decompose below 650 °C. Most of the processes that grew the metal burn the ligands of Ru, Rh or Ir, and none confirms the model's growth from a chloride, or of a silicide or an aluminide.", "The model also missed our pass mark on published processes for Co, Cu, Ni, Pt, W and four nitrides, with no silicide or aluminide among them. They were listed beforehand, but the model was then changed after runs on closely related cycles, and a few weren't calculated. In rev-vdW-DF2 it grew the metal in 13 of 15 that did (7 if every adsorbate crowds every other, and 4 in RPBE), though two of those were only a Cu precursor's own decomposition. The count stayed at 13 until more of nitrogen's steps were added, which made it 14, but that came after these results had been seen, so the gain is no test. It grew the metal in just 2 of 12 more that had been set aside as poorer tests. It grew a conducting nitride in 2 of 10 that did, and only from 450 °C. Of 28 that gave an oxide, another nitride or nothing, it wrongly grew the conductor in 11 (4 with that crowding), and nothing in 14. With O₂ or O₃ as the only co-reactant, all 12 processes of Co, Cu, Ni and W really gave oxides, but it gave the metal in 7. It was off by a mean 122 K (23% of the absolute temperature; +89 K with its sign) in 11 lowest reported temperatures of growth, most of all on the nitrides, against 79 K for guessing their median. In 11 temperatures of decomposition, many only bounds and none on Cu or Ni, it was off by 264 K (51%; +264 K), or 135 K (26%; +84 K) with graphite, against 66 K. Those figures count as 650 °C the 2 that didn't grow below that, and the 7 that didn't decompose (1 with graphite).", "Against the tabulated enthalpies of 26 whole reactions of 12 precursors (halides, carbonyls and RuO₄), for each molecule of precursor, the mean absolute error was 1.57 eV (47% of the mean size) in rev-vdW-DF2, 1.59 (47%) in r²SCAN+rVV10, 1.94 (57%) in optB88-vdW and 1.76 (52%) in RPBE. Every one was too far uphill in every method, so the methods' spread doesn't show this error. VASP repeated three of them in all but RPBE, and was a further 0.05 to 0.36 eV uphill (2% to 13% of the error). In rev-vdW-DF2, 93 differences between them of over 0.3 eV (5.1 on average) were 15% off, and 95% had the right sign. So rev-vdW-DF2 missed our pass mark (0.5 eV and 15%). For 3 that burn two precursors' ligands, the mean absolute error was 5.53 eV (8.9% of the mean size) in rev-vdW-DF2, 4.46 (7.1%) in r²SCAN+rVV10, 5.67 (9.1%) in optB88-vdW and 4.88 (7.8%) in RPBE. So rev-vdW-DF2 missed our pass mark (the same).", "Against 15 barriers of small molecules on Ru, Rh, Ir and NiAl, derived from measurements (three are those of functionals that match molecular beams, one of them RPBE), the mean absolute error was 0.41 eV (46% of the mean size) in rev-vdW-DF2, 0.50 (55%) in r²SCAN+rVV10, 0.35 (39%) in optB88-vdW and 0.16 (18%) in RPBE. On average rev-vdW-DF2 put the 7 from the gas 0.56 eV (77%) too low, the 5 splittings on the surface 0.29 eV (31%) too low and the 3 recombinations 0.28 eV (22%) too high. In rev-vdW-DF2, 29 differences between them of over 0.2 eV (0.87 on average) were 58% off, and 86% had the right sign. So rev-vdW-DF2 missed our pass mark (0.2 eV and 25%, with differences under 50% off and 85% right in sign). RPBE met it. Trends between faces are barely tested. No measured case had a halogen, a precursor or a large ligand, or was on Mo or a silicide.", "Against 9 binding energies of H, O and small molecules on Ru, Rh and Ir, derived from measurements, the mean absolute error was 0.33 eV (29% of the mean size) in rev-vdW-DF2, 0.49 (43%) in r²SCAN+rVV10, 0.33 (29%) in optB88-vdW and 0.29 (25%) in RPBE. In rev-vdW-DF2, all of them were too strong. RPBE's error is mostly that of NH₃ and two alkanes, which it binds too weakly or not at all. In rev-vdW-DF2, 7 differences between them of over 0.2 eV (0.61 on average) were 25% off, and 100% had the right sign. So rev-vdW-DF2 missed our pass mark (0.2 eV and 25%, with differences under 50% off and 85% right in sign). Trends between faces are barely tested. No measured case had a halogen, a precursor or a large ligand, or was on Mo or a compound."], "this_network": {"fragments": 69, "steps": {"with a saddle": 100, "with no saddle on their lowest proposed path": 4, "with an estimated top": 6, "dropped, since a fragment of theirs falls apart by itself": 1, "left out for want of a value": 1}, "layers": 16, "left_out": ["ZrI4* + SiH3* → ZrI3* + SiH3I*"]}, "how_steps_are_given": "Each functional's list is the reaction energy and the barrier (electronic, in eV), and log10 of the rate constant per second at 200, 300 and 400 °C. All are for the bare face, and count from reactants that lie apart, so crowding changes them. A rate is the constant times each reactant's coverage, and a landing's is for one site at its dose's pressure. The bonds and the prefactor are rev-vdW-DF2's, and the prefactor goes with the electronic barrier at 300 °C. The lists of fastest steps rank only scissions, chosen transfers and desorption, and not additions or most other reverse steps, which may be faster.", "cycle": {"simulation": "rev-vdW-DF2's at 425 °C", "outcome": "self-limited growth, with solid C favoured", "its last cycle's balance for each Zr atom, to two figures, without traces but with side reactions, which an endless supply of gas can make huge": "ZrI4(g) + 3.8 SiH3N(CH3)2(g) → ZrSi2(s) + 3.6 CH3NCH2(g) + 2 SiI2(g) + 0.18 C2H2(g) + 7.9 H2(g)", "route": "One closed route along that cycle's net flows, for one unit of ZrSi2. Others run beside it, so its net reaction needn't be the balance.", "net": {"reaction": "ZrI4(g) + 4 SiH3N(CH3)2(g) → ZrSi2(s) + 4 CH3NCH2(g) + 2 SiI2(g) + 8 H2(g)", "electronic energy, and free energy at 200, 300 and 400 °C with each gas at 1 bar, in eV": {"rev-vdW-DF2": [8.4, 1.95, 0.82, -0.32], "r²SCAN+rVV10": [9.95, 3.5, 2.37, 1.23], "optB88-vdW": [8.85, 2.4, 1.27, 0.13], "RPBE": [7.87, 1.42, 0.29, -0.86]}, "agreement": "The functionals agree on the sign at 300 °C, where they differ by up to 2.08 eV, or 175% of its mean size."}, "doses": [{"dose": "ZrI4", "sum": "ZrI4(g) + 4 Si* → ZrSi2(s) + 2 SiI2(g)", "steps": [{"step": "ZrI4(g) → ZrI4*", "rev-vdW-DF2": [-2.29, 0.0, 3.5, 3.5, 3.4], "r²SCAN+rVV10": [-2.35, 0.0, 3.5, 3.5, 3.4], "optB88-vdW": [-2.26, 0.0, 3.5, 3.5, 3.4], "RPBE": [-0.61, 0.0, 3.5, 3.5, 3.2]}, {"step": "ZrI4* → ZrI3* + I*", "rev-vdW-DF2": [-0.94, 0.1, 11.3, 11.4, 11.6], "r²SCAN+rVV10": [-0.93, 0.06, 11.7, 11.8, 11.9], "optB88-vdW": [-0.8, 0.1, 11.3, 11.5, 11.6], "RPBE": [-0.63, 0.35, 8.6, 9.2, 9.7], "bonds_at_the_saddle": "Zr–I 3.40 Å", "log10_prefactor": 12.3}, {"step": "ZrI3* → ZrI2* + I*", "rev-vdW-DF2": [-0.17, 0.43, 7.9, 8.7, 9.2], "r²SCAN+rVV10": [-0.26, 0.5, 7.1, 8.0, 8.7], "optB88-vdW": [-0.13, 0.46, 7.6, 8.4, 9.0], "RPBE": [-0.24, 0.46, 7.6, 8.4, 9.0], "bonds_at_the_saddle": "Zr–I 3.53 Å", "log10_prefactor": 12.4}, {"step": "ZrI2* → ZrI* + I*", "rev-vdW-DF2": [0.07, 0.6, 6.0, 7.1, 7.9], "r²SCAN+rVV10": [-0.02, 0.66, 5.4, 6.6, 7.5], "optB88-vdW": [0.06, 0.58, 6.2, 7.3, 8.0], "RPBE": [-0.11, 0.52, 6.9, 7.9, 8.5], "bonds_at_the_saddle": "Zr–I 3.19 Å", "log10_prefactor": 12.4}, {"step": "ZrI* → Zr* + I*", "rev-vdW-DF2": [0.43, 1.06, 1.1, 3.0, 4.4], "r²SCAN+rVV10": [0.44, 1.22, -0.7, 1.6, 3.2], "optB88-vdW": [0.52, 1.14, 0.2, 2.3, 3.8], "RPBE": [0.68, 1.35, -2.1, 0.5, 2.2], "bonds_at_the_saddle": "Zr–I 4.31 Å", "log10_prefactor": 12.4}, {"step": "Si* + I* → SiI*", "times": "2", "rev-vdW-DF2": [0.54, 0.89, 2.8, 4.4, 5.6], "r²SCAN+rVV10": [0.59, 1.08, 0.8, 2.8, 4.2], "optB88-vdW": [0.57, 0.95, 2.1, 3.9, 5.1], "RPBE": [0.27, 0.9, 2.7, 4.3, 5.5], "bonds_at_the_saddle": "Si–I 3.42 Å", "log10_prefactor": 12.3}, {"step": "SiI* + I* → SiI2*", "times": "2", "rev-vdW-DF2": [1.06, 1.06, 1.9, 3.7, 5.1], "r²SCAN+rVV10": [1.22, 1.3, -1.2, 1.2, 2.9], "optB88-vdW": [1.0, 1.01, 1.9, 3.7, 5.0], "RPBE": [1.11, 1.26, -0.8, 1.5, 3.2], "bonds_at_the_saddle": "Si–I 3.36 Å", "log10_prefactor": 13.1}, {"step": "SiI2* → SiI2(g)", "times": "2", "rev-vdW-DF2": [2.54, 2.54, -8.9, -4.4, -1.2], "r²SCAN+rVV10": [2.81, 2.81, -11.8, -6.8, -3.3], "optB88-vdW": [2.45, 2.45, -7.9, -3.6, -0.6], "RPBE": [1.59, 1.59, 1.2, 3.9, 5.8], "log10_prefactor": 17.9}, {"step": "Zr* → Zr(s)", "reaction_energy_eV": {"rev-vdW-DF2": 0.42, "r²SCAN+rVV10": 0.54, "optB88-vdW": 0.37, "RPBE": 0.44}}, {"step": "1/2 Zr(s) + Si* → 1/2 ZrSi2(s)", "times": "2", "reaction_energy_eV": {"rev-vdW-DF2": -0.78, "r²SCAN+rVV10": -0.8, "optB88-vdW": -0.73, "RPBE": -0.72}}]}, {"dose": "SiH3N(CH3)2", "sum": "4 SiH3N(CH3)2(g) → 4 CH3NCH2(g) + 8 H2(g) + 4 Si*", "steps": [{"step": "SiH3N(CH3)2(g) → SiH3N(CH3)2*", "times": "4", "rev-vdW-DF2": [-1.38, 0.0, 5.0, 4.9, 4.9], "r²SCAN+rVV10": [-1.54, 0.0, 5.0, 4.9, 4.9], "optB88-vdW": [-1.26, 0.0, 5.0, 4.9, 4.9], "RPBE": [-0.08, 0.0, -1.1, -1.1, -1.0]}, {"step": "SiH3N(CH3)2* → SiH2N(CH3)2* + H*", "times": "4", "rev-vdW-DF2": [-0.53, 0.21, 11.4, 11.7, 12.0], "r²SCAN+rVV10": [-0.58, 0.32, 10.2, 10.8, 11.1], "optB88-vdW": [-0.63, 0.25, 11.0, 11.4, 11.6], "RPBE": [-0.9, 0.23, 11.2, 11.5, 11.8], "bonds_at_the_saddle": "Si–H 1.73 Å", "log10_prefactor": 13.6}, {"step": "SiH2N(CH3)2* → SiHN(CH3)2* + H*", "times": "4", "rev-vdW-DF2": [-0.31, 0.45, 8.9, 9.6, 10.1], "r²SCAN+rVV10": [-0.4, 0.47, 8.7, 9.5, 10.0], "optB88-vdW": [-0.2, 0.57, 7.7, 8.6, 9.3], "RPBE": [-0.35, 0.44, 9.0, 9.7, 10.2], "bonds_at_the_saddle": "Si–H 2.17 Å", "log10_prefactor": 13.6}, {"step": "SiHN(CH3)2* → SiN(CH3)2* + H*", "times": "4", "rev-vdW-DF2": [-0.66, 0.26, 11.3, 11.7, 12.0], "r²SCAN+rVV10": [-0.71, 0.27, 11.2, 11.6, 11.9], "optB88-vdW": [-0.59, 0.3, 10.9, 11.3, 11.7], "RPBE": [-0.68, 0.24, 11.5, 11.9, 12.2], "bonds_at_the_saddle": "Si–H 2.05 Å", "log10_prefactor": 14.0}, {"step": "SiN(CH3)2* → N(CH3)2* + Si*", "times": "4", "rev-vdW-DF2": [-0.39, 0.91, 1.9, 3.6, 4.7], "r²SCAN+rVV10": [-0.39, 1.03, 0.7, 2.5, 3.9], "optB88-vdW": [-0.42, 0.93, 1.7, 3.4, 4.6], "RPBE": [0.05, 1.19, -1.0, 1.2, 2.7], "bonds_at_the_saddle": "N–Si 2.31 Å", "log10_prefactor": 11.6}, {"step": "N(CH3)2* → CH3NCH2* + H*", "times": "4", "rev-vdW-DF2": [0.3, 1.29, 1.1, 3.2, 4.7], "r²SCAN+rVV10": [0.22, 1.4, 0.0, 2.3, 3.9], "optB88-vdW": [0.32, 1.35, 0.4, 2.6, 4.2], "RPBE": [0.37, 1.42, -0.3, 2.0, 3.7], "bonds_at_the_saddle": "C–H 1.78 Å", "log10_prefactor": 14.5}, {"step": "CH3NCH2* → CH3NCH2(g)", "times": "4", "rev-vdW-DF2": [1.79, 1.79, 0.0, 3.1, 5.3], "r²SCAN+rVV10": [1.98, 1.98, -2.1, 1.5, 3.9], "optB88-vdW": [1.78, 1.78, 0.1, 3.3, 5.4], "RPBE": [0.82, 0.82, 10.3, 11.7, 12.6], "log10_prefactor": 18.9}, {"step": "2 H* → H2*", "times": "8", "rev-vdW-DF2": [0.97, 1.3, 0.1, 2.5, 4.1], "r²SCAN+rVV10": [1.15, 1.46, -1.6, 1.0, 2.9], "optB88-vdW": [0.96, 1.33, -0.2, 2.1, 3.8], "RPBE": [0.93, 1.29, 0.2, 2.5, 4.1], "bonds_at_the_saddle": "H–H 1.20 Å", "log10_prefactor": 13.8}, {"step": "H2* → H2(g)", "times": "8", "rev-vdW-DF2": [0.14, 0.14, 13.0, 13.1, 13.1], "r²SCAN+rVV10": [0.17, 0.17, 13.0, 13.1, 13.1], "optB88-vdW": [0.11, 0.11, 13.0, 13.1, 13.1], "RPBE": [-0.06, 0.0, 13.0, 13.1, 13.1], "log10_prefactor": 14.3}]}]}, "competing_reactions": {"fastest_steps_of_each_reactant_and_ligand": {"ZrI4*": [{"step": "ZrI4* → ZrI3* + I*", "values": "as above"}, {"step": "ZrI4* + Si* → ZrI3* + SiI*", "rev-vdW-DF2": [-0.4, 0.36, 8.3, 9.0, 9.4], "r²SCAN+rVV10": [-0.34, 0.51, 6.8, 7.7, 8.4], "optB88-vdW": [-0.24, 0.34, 8.6, 9.2, 9.6], "RPBE": [-0.36, 0.71, 4.6, 5.9, 6.9], "bonds_at_the_saddle": "Zr–I 2.96 Å, I–Si 3.79 Å", "log10_prefactor": 12.2}, {"step": "ZrI4* → ZrI4(g)", "rev-vdW-DF2": [2.29, 2.29, -6.0, -2.0, 0.9], "r²SCAN+rVV10": [2.35, 2.35, -6.6, -2.5, 0.4], "optB88-vdW": [2.26, 2.26, -5.7, -1.7, 1.1], "RPBE": [0.61, 0.61, 11.8, 12.8, 13.1], "log10_prefactor": 18.2}], "SiH3N(CH3)2*": [{"step": "SiH3N(CH3)2* → SiH2N(CH3)2* + H*", "values": "as above"}, {"step": "SiH3N(CH3)2* → N(CH3)2* + SiH3*", "note": "Its top isn't a converged saddle, but is held where a learned potential's was.", "rev-vdW-DF2": [-0.92, 0.45, 8.5, 9.4, 10.0], "r²SCAN+rVV10": [-0.93, 0.55, 7.4, 8.5, 9.2], "optB88-vdW": [-0.99, 0.38, 9.2, 9.9, 10.5], "RPBE": [-1.0, 0.41, 9.0, 9.8, 10.3], "log10_prefactor": 13.3}, {"step": "SiH3N(CH3)2* → SiH3N(CH3)2(g)", "rev-vdW-DF2": [1.38, 1.38, 5.2, 7.6, 9.3], "r²SCAN+rVV10": [1.54, 1.54, 3.4, 6.2, 8.1], "optB88-vdW": [1.26, 1.26, 6.4, 8.7, 10.2], "RPBE": [0.08, 0.08, 13.0, 13.1, 13.1], "log10_prefactor": 19.7}]}, "the_precursor_alone": {"about": "One dose and purge of the precursor on the clean face at 400 °C, in rev-vdW-DF2's simulation.", "gases_given_off_less_taken_up_per_nm2": {"ZrI4(g)": -0.69}, "left_on_each_nm2": {"Si*": 4.3, "I*": 2.7}, "one_of_its_routes": "ZrSi2(s) + ZrI4(g) → 2 ZrSi(s) + 4 I*", "steps": [{"step": "ZrI4(g) → ZrI4*", "values": "as above"}, {"step": "ZrI4* → ZrI3* + I*", "values": "as above"}, {"step": "ZrI3* → ZrI2* + I*", "values": "as above"}, {"step": "ZrI2* → ZrI* + I*", "values": "as above"}, {"step": "ZrI* → Zr* + I*", "values": "as above"}, {"step": "Zr* → Zr(s)", "values": "as above"}, {"step": "ZrSi2(s) → ZrSi(s) + Si*", "times": "2", "reaction_energy_eV": {"rev-vdW-DF2": -0.1, "r²SCAN+rVV10": -0.19, "optB88-vdW": -0.13, "RPBE": -0.17}}, {"step": "1/2 Zr(s) + Si* → 1/2 ZrSi2(s)", "times": "2", "values": "as above"}]}, "by_thermodynamics": {"about": "Each reactant's most favourable overall reaction by itself or with the film, whatever its rate, among the calculated solids and this network's gases, by rev-vdW-DF2's free energy at 300 °C.", "ZrI4": "none", "SiH3N(CH3)2": {"reaction": "7/11 ZrSi2(s) + SiH3N(CH3)2(g) → 1/11 Si3N4(s) + 2 SiC(s) + 7/11 ZrN(s) + 9/2 H2(g)", "electronic energy, and free energy at 200, 300 and 400 °C with each gas at 1 bar, in eV": {"rev-vdW-DF2": [-2.01, -4.29, -4.62, -4.96], "r²SCAN+rVV10": [-2.11, -4.39, -4.72, -5.06], "optB88-vdW": [-2.2, -4.49, -4.81, -5.15], "RPBE": [-0.78, -3.07, -3.39, -3.73]}, "agreement": "The functionals agree on the sign at 300 °C, where they differ by up to 1.42 eV, or 32% of its mean size."}}, "decomposition_in_the_gas": {"method": "Single points in Gaussian bases in our DFT code, on PBE0-D3(BJ) structures, for the single steps that a search with the learned potential OrbMol-v2 found likeliest. Saddles have transition-state theory's rates, and bonds that break without one a ceiling, from rejoining at every collision. The rates are for 10 Pa of the vapour in 100 Pa of N2, and are forward ones alone, so less is lost where the products rejoin. Surfaces, chains and routes of several steps aren't counted, and can be far faster. Against 5 measured rates of silanes' and aluminium alkyls' eliminations at high pressure, the rates were off by a mean factor of 18.1 in ωB97M-V, 19.8 in PBE0-D3(BJ) and 86.0 in r²SCAN-D4. As free-energy barriers, in ωB97M-V, 8 differences between them of over 0.2 eV (0.68 on average) were 29% off, and 100% had the right sign. So ωB97M-V missed our pass mark (tenfold, with differences under 50% off and 85% right in sign). No transition metal's rate was checked, nor the slowing at low pressure. These rates aren't in the simulation.", "ZrI4": {"fastest_at_400_°C": "ZrI4 → ZrI3 + I", "log10 of a ceiling on the calculated channels' forward rate per second at 200, 300 and 400 °C": {"ωB97M-V": [-17.0, -11.7, -8.0], "PBE0-D3(BJ)": [-19.2, -13.4, -9.4], "r²SCAN-D4": [-19.3, -13.5, -9.5], "ωB97M(2)": [-19.6, -13.7, -9.7], "CCSD(T)": [-19.5, -13.6, -9.6]}}, "SiH3N(CH3)2": {"fastest_at_400_°C": "SiH3N(CH3)2 → SiHN(CH3)2 + H2", "log10 of the calculated channels' forward rate per second at 200, 300 and 400 °C": {"ωB97M-V": [-14.8, -9.8, -6.3], "PBE0-D3(BJ)": [-13.4, -8.7, -5.3], "r²SCAN-D4": [-12.9, -8.3, -4.9], "ωB97M(2)": [-15.8, -10.6, -7.0], "CCSD(T)": [-15.0, -10.0, -6.5]}}}}, "simulated_growth": {"about": "Simulated every 25 °C. Growth is the metal's atoms a nm² in the last cycle, and counts from 0.15. It's unlimited, as in chemical vapour deposition, if it's over 30 or if a dose of the precursor by itself still deposits over a quarter as much after 200 to 1,900 s of it, on the shared steps, which lack any traps or routes that this cycle's add. That deposit may then still be changing, by tenfold or more. What one reactant deposits otherwise is named at about that share, and etching is a net loss of the metal. Such rates assume an endless supply of gas. Self-limited growth needn't be saturated, since the cycle may clear the residues that stop a reactant by itself. A window is where growth is self-limited, the metal's share of the deposit is within 9 at.% of the film's, the precursor doesn't go on depositing with its residues, and no foreign solid is named. One is named only if it's favoured at the end of every dose (in unlimited growth, of the precursor's), among the elements and the incomplete set of compounds, nearly all binary, that were calculated. The face also has to hold over one atom a nm² of each of its foreign elements, even if only in whole ligands, so a solid may be favoured within a window too. Of several, the one that gains most for each of its atoms is named, though another may be more stable. Wherever growth passed those tests as self-limited, up to five cycles were also run with the precursor's dose 100 times as long, and likewise with that of any co-reactant with Al or Zn. The precursor's part of a deposit is its metal, and that co-reactant's is all the rest. Unless that part was then under 4.5 atoms a nm², or under 7.5 times the usual growth, whole runs followed with the dose 10 and 100 times as long, and one that swings gives its mean. A rise from one length to the next is steep if each usual dose's length adds over 0.15 atoms a nm², and over a quarter of the usual growth. Growth doesn't count as self-limited where that part passes 45 atoms a nm² (80 for the precursor on a metal, with a co-reactant of Si or B, or with one of Al or Zn where the precursor alone deposits under 0.15) with or after a steep rise, even if it then levels off. Where the hundredfold dose gave under 45, but over 13.5 and over 22.5 times the usual growth, a dose 1,000 times as long was run too, which counts only if its own rise is steep. All those runs start from the clean face, which a longer dose can poison sooner, so a rise can be missed. The amounts are given up to 400 °C, and not for the further runs. All four functionals put every checked deposition from a halide, a carbonyl or RuO4 too far uphill, by about half of its enthalpy's mean size, so a lack of growth, or etching, may be false even where they agree.", "doubt": "Near or below the simulated amounts of N*, DFT's layers rebuild the face or react, so their saturation is unsure, and a real face may go on reacting. Whether rev-vdW-DF2 has a window rests on which adsorbates are assumed to crowd each other.", "rev-vdW-DF2": {"outcomes": {"50 to 100 °C": "no growth of ZrSi2, with solid Si3N4 favoured", "125 to 175 °C": "no growth of ZrSi2, with solid SiC favoured", "200 to 275 °C": "no growth of ZrSi2, with solid Si3N4 favoured", "300 to 400 °C": "no growth of ZrSi2, with solid C favoured", "425 to 575 °C": "self-limited growth, with solid C favoured", "600 to 650 °C": "self-limited growth, with solid C favoured; a dose converts or removes nearly all of the main solid within reach, so the amounts may depend on that assumed depth"}, "°C": [100, 150, 200, 250, 300, 350, 400], "Zr in a cycle": [0, 0, 0, 0.0085, 0, 0.032, 0.12], "Si in a cycle": [0, 0, 0, 0.017, 0.0079, 0.063, 0.24], "Zr from the precursor alone": [0, 0, 0, 0, 0, 0, 0], "still_changing_in_the_last_cycle": "250 to 300 and 425 to 525 °C", "at_400_°C_where_the_cycles_give_no_growth": {"left_on_each_nm2": {"N*": 10, "Si*": 7.5, "C2*": 6.5, "C*": 0.078}, "most_limiting_step": "None was confirmed. Making SiI2* → SiI2(g) ten times faster both ways raises the growth a few cycles later from 0.12 to 0.33, the most of 18 tried that pile up no residue, but that gain fades. Over the last 20 of 200 more cycles the mean growth is 0.12 with that haste, and 0.089 without. No other step was followed so long."}}, "r²SCAN+rVV10": {"outcomes": {"50 to 150 °C": "no growth of ZrSi2, with solid Si3N4 favoured", "175 °C": "no growth of ZrSi2", "200 to 275 °C": "no growth of ZrSi2, with solid Si3N4 favoured", "300 to 350 °C": "no growth of ZrSi2, with solid SiC favoured", "375 to 450 °C": "no growth of ZrSi2, with solid C favoured", "475 °C": "no growth of ZrSi2, with solid SiC favoured", "500 to 575 °C": "self-limited growth, with solid SiC favoured", "600 to 650 °C": "self-limited growth, with solid C favoured"}, "°C": [100, 150, 200, 250, 300, 350, 400], "Zr in a cycle": [0, 0, 0, 0, 0, 0.0051, 0.0059], "Si in a cycle": [0, 0, 0, 0, 0, 0.01, 0.012], "Zr from the precursor alone": [0, 0, 0, 0.0066, 0.011, 0, 0], "still_changing_in_the_last_cycle": "575 to 625 °C", "at_400_°C_where_the_cycles_give_no_growth": {"left_on_each_nm2": {"Si*": 9.0, "N*": 8.2, "C2*": 6.4, "C*": 0.27}, "most_limiting_step": "SiI2* → SiI2(g), in the dose and purge of ZrI4. Its barrier on the bare face is 2.81 eV. Made ten times faster both ways, it raises the growth a few cycles later from 0.0058 to 0.014, the most of 17 tried that pile up no residue. Over the last 20 of 200 more cycles the mean growth is 0.013 with that haste, and 0.0052 without."}}, "optB88-vdW": {"outcomes": {"50 to 125 °C": "no growth of ZrSi2, with solid Si3N4 favoured", "150 °C": "no growth of ZrSi2", "175 to 275 °C": "no growth of ZrSi2, with solid Si3N4 favoured", "300 to 400 °C": "no growth of ZrSi2, with solid C favoured", "425 to 475 °C": "self-limited growth, with solid C favoured", "500 to 525 °C": "self-limited growth, off the film's composition, with solid C favoured", "550 °C": "self-limited growth, with solid C favoured", "575 to 650 °C": "self-limited growth, with solid C favoured; a dose converts or removes nearly all of the main solid within reach, so the amounts may depend on that assumed depth"}, "°C": [100, 150, 200, 250, 300, 350, 400], "Zr in a cycle": [0, 0, 0, 0, 0, 0.027, 0.12], "Si in a cycle": [0, 0, 0, 0.0063, 0.0093, 0.053, 0.23], "Zr from the precursor alone": [0, 0, 0, 0.026, 0, 0, 0], "still_changing_in_the_last_cycle": "425 to 525 °C", "at_400_°C_where_the_cycles_give_no_growth": {"left_on_each_nm2": {"N*": 10, "Si*": 6.9, "C2*": 6.5, "C*": 0.12}, "most_limiting_step": "None was confirmed. Making SiI2* → SiI2(g) ten times faster both ways raises the growth a few cycles later from 0.11 to 0.25, the most of 20 tried that pile up no residue, but that gain fades. Over the last 20 of 200 more cycles the mean growth is 0.098 with that haste, and 0.079 without. No other step was followed so long."}}, "RPBE": {"outcomes": {"50 to 475 °C": "no growth of ZrSi2", "500 to 650 °C": "self-limited growth, off the film's composition"}, "°C": [100, 150, 200, 250, 300, 350, 400], "Zr in a cycle": [0, 0, 0, 0, 0, 0, 0.014], "Si in a cycle": [0, 0, 0, 0, 0, 0, 0.015], "Zr from the precursor alone": [0, 0, 0, 0, 0, 0, 0], "at_400_°C_where_the_cycles_give_no_growth": {"left_on_each_nm2": {"Si*": 6.5, "I*": 1.2}, "most_limiting_step": "I* → I(g), in the dose and purge of SiH3N(CH3)2. Its barrier on the bare face is 2.42 eV. Made ten times faster both ways, it raises the growth a few cycles later from 0.014 to 0.057, the most of 15 tried that pile up no residue. Over the last 20 of 200 more cycles the mean growth is 0.057 with that haste, and 0.014 without."}}, "rev-vdW-DF2, if a metal atom can join or leave the film with one halogen, as at a kink": {"50 to 100 °C": "no growth of ZrSi2, with solid Si3N4 favoured", "125 to 175 °C": "no growth of ZrSi2, with solid SiC favoured", "200 to 250 °C": "no growth of ZrSi2, with solid Si3N4 favoured", "275 to 350 °C": "no growth of ZrSi2, with solid C favoured", "375 to 575 °C": "self-limited growth, with solid C favoured", "600 to 650 °C": "self-limited growth, with solid C favoured; a dose converts or removes nearly all of the main solid within reach, so the amounts may depend on that assumed depth"}}, "one_simulated_cycle": {"about": "Cycle 100 of rev-vdW-DF2's simulation at 425 °C, on each nm². Only the largest amounts are given.", "doses": [{"dose": "ZrI4", "gases_given_off_less_taken_up": {"SiI2(g)": 0.37, "ZrI4(g)": -0.2}, "left_after_its_purge": {"N*": 12, "C2*": 6.5, "Si*": 4.7, "C*": 0.084, "SiI*": 0.051}, "change_in_solids": {"ZrSi2(s)": 0.2}}, {"dose": "SiH3N(CH3)2", "gases_given_off_less_taken_up": {"H2(g)": 1.6, "SiH3N(CH3)2(g)": -0.76, "CH3NCH2(g)": 0.72, "C2H2(g)": 0.036, "SiI2(g)": 0.026}, "left_after_its_purge": {"N*": 12, "C2*": 6.5, "Si*": 5.5, "C*": 0.082}, "change_in_solids": {}}], "atoms_still_piling_up_in_each_cycle": {"N": 0.035}}, "simulated_window_up_to_400_°C": {"rev-vdW-DF2": "none", "r²SCAN+rVV10": "none", "optB88-vdW": "none", "RPBE": "none", "agreement": "No functional has one.", "rev-vdW-DF2, if every adsorbate crowds every other": "400 °C", "rev-vdW-DF2, if the steps whose tops weren't found have no barrier": "none", "rev-vdW-DF2, if a metal atom can join or leave the film with one halogen, as at a kink": "none"}}